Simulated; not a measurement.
{"material": "amorphous La₂Si₂O₇", "defect": "interstitial O", "method": "These results are calculated by density functional theory, in the hybrid HSE06 unless a key names another functional. The film is modelled by 6 periodic cells, with no surface, which were chosen from 8 for a low energy, a wide gap and few dangling bonds. First the learned potential PET-MAD-S 1.6 quenched them from the melt at about 70 K/ps, with springs to keep hot anions from pairing. r²SCAN then aged each by keeping whichever of over 100 local disturbances lowered it, and r²SCAN+rVV10 relaxed it to zero stress. Plain r²SCAN then relaxed its atoms once more. Each site is a random hollow of a cell. The film only relaxes about the defect, and isn't melted or annealed with it. The search can move the defect by a bond or more, and to another place at each charge. Our plane-wave PAW DFT code relaxed each charge at fixed volume and spin, first in r²SCAN (500 eV) from distorted starts and from the neighbouring charges' structures, and then in HSE06 (450 eV) from the best of those, at Γ. Spin–orbit coupling and zero-point motion are left out. Charged cells have Kumagai and Oba's correction, and vertical levels that of Gake et al., both in our own code, with the film's dielectric constants from perturbation theory in r²SCAN, at Γ in one to three of its cells.", "known_error": "In our tests, mostly on vacancies, H and main-group guests in oxides and nitrides, a site's thermodynamic level in HSE06 moved by 0.05 eV in VASP at the same structures (root mean square), by 0.2 in a cell four times as large, and by 0.2 with 60% more starts, which moved a mean of six sites by 0.1. Most hardly moved, and a few by 1 eV or more. Those starts moved HSE06's vertical levels by 0.4 eV, and formation energies in both HSE06 and r²SCAN by 0.2, apart from two sites in Si₃N₄. Where we compared them, HSE06's gaps of such cells lay from about 1.5 eV under measured ones (SiO₂ and AlN) to about 1 over (Nb₂O₅), so whether a level near an edge is in a real film's gap isn't settled.", "check_against_measurements": "In HSE06, eleven vertical levels in amorphous oxides were 0.9 eV from measured absorption, photoemission and detrapping energies (root mean square), which misses our bar of 0.6, though an absorption also has the attraction that these leave out. The error in a change was 1.2 eV, against 2.1 for predicting none. HSE06's thermodynamic levels in two silicate glasses failed against redox potentials in melts: under 80% of pairs were in order, and changes were worse than predicting none. A melt compensates each charge and these cells don't, and the errors follow the defect's charge, by about 1 eV for each unit.", "definitions": "A level is the Fermi level at which two relaxed charges are equal in energy, whatever barrier lies between them. A vertical level keeps the atoms of its first charge, and has no attraction between electron and hole. Each method's edges are its own highest filled and lowest empty levels of the same cell with nothing added. They can be tail states, and they and the film's own traps can lie on the miscoordinated atoms that a fast quench leaves. U is the level at which a charge gains an electron less that at which it loses one. It is given only at sites where every carrier is on or beside the defect, so its mean needn't be the difference of the mean levels. A carrier counts as spread if under about half of it lies in a sphere of 15 atoms' volume. So small a cell can't hold a shallow, hydrogen-like state. A state with no unpaired electron is spin-restricted. Each method has its own state of each charge, which is the lowest that it found, except that one with a spread carrier has to be 0.7 eV lower to count, and one with a carrier trapped elsewhere 0.5 eV. Charges that weren't tried can be lower, as the film itself can trap further carriers. A bond is any contact within 0.45 Å of the covalent radii's sum that no third atom bridges at over 80°. Formation energies have the Fermi level at the method's own valence edge, and exchange atoms with O₂ molecules. They leave out what the glass itself gained, where undoing the defect shows a gain. An atom's spin or share is that in its Voronoi cell.", "charges_tried": ["+1", "0", "−1", "−2"], "site": "1 of 6", "place_angstrom": [6.68, 5.57, 9.56], "the_host_cells_atoms_by_number_of_bonds_in_r2scan": {"La": {"6": 1, "7": 9, "8": 8, "9": 2}, "O": {"2": 4, "3": 41, "4": 25}, "Si": {"4": 20}}, "structure_before_relaxing_made_from_the_r2scan_host": {"lattice_angstrom": [[11.653, -0.298, -0.091], [-0.302, 11.568, 0.179], [-0.093, 0.178, 11.72]], "positions_angstrom": {"La1": [3.05, 7.36, 1.51], "La2": [6.47, 0.7, 4.07], "La3": [3.47, 11.09, 6.94], "La4": [6.36, 5.7, 11.92], "La5": [8.95, 8.42, 9.09], "La6": [4.01, 3.7, 6.88], "La7": [3.03, 3.12, 10.58], "La8": [7.84, 4.84, 3.77], "La9": [9.63, 1.43, 6.59], "La10": [5.71, 7.01, 6.27], "La11": [9.17, 8.69, 0.76], "La12": [8.57, 8.97, 4.64], "La13": [1.83, 1.69, 4.44], "La14": [5.5, 8.92, 10.52], "La15": [0.8, 5.25, 5.15], "La16": [1.0, 9.19, 10.08], "La17": [8.25, 2.03, 0.75], "La18": [0.55, 9.43, 4.1], "La19": [9.4, 4.16, 9.6], "La20": [11.39, 0.55, 10.9], "O21": [3.84, 5.47, 2.42], "O22": [8.76, 4.33, 6.16], "O23": [4.44, 1.96, 8.68], "O24": [2.73, 4.1, 4.5], "O25": [10.22, 10.45, 3.8], "O26": [8.05, 2.73, 8.0], "O27": [0.82, 5.03, 11.79], "O28": [10.61, 6.12, 10.33], "O29": [3.31, 9.56, 11.32], "O30": [4.71, 10.83, 9.09], "O31": [1.0, 10.98, 5.93], "O32": [3.72, 4.87, 9.14], "O33": [5.69, 11.17, 6.44], "O34": [7.97, -0.02, 8.05], "O35": [0.23, 3.85, 2.39], "O36": [10.78, 2.97, 7.98], "O37": [6.52, 0.99, 10.16], "O38": [7.56, 9.22, 2.39], "O39": [1.23, 7.6, 6.42], "O40": [7.45, 6.61, 2.19], "O41": [8.63, 6.14, 8.18], "O42": [8.06, 11.12, 5.7], "O43": [10.46, 9.49, 10.63], "O44": [6.14, 7.95, 4.11], "O45": [10.28, 7.98, 2.83], "O46": [1.17, 2.32, 9.37], "O47": [5.41, 7.98, 1.34], "O48": [3.39, 6.13, 6.46], "O49": [8.51, 0.49, 2.81], "O50": [10.4, 10.99, 7.6], "O51": [1.55, 3.96, 7.16], "O52": [1.65, 11.4, 3.25], "O53": [1.45, 2.31, 0.5], "O54": [10.66, 6.03, 1.2], "O55": [1.34, 11.13, 11.65], "O56": [3.66, 11.09, 1.59], "O57": [4.09, 11.18, 4.22], "O58": [7.81, 4.11, 11.17], "O59": [0.66, 1.55, 6.87], "O60": [7.17, 2.53, 5.49], "O61": [6.12, 1.41, 1.72], "O62": [10.69, 6.03, 6.61], "O63": [3.95, 0.71, 10.83], "O64": [10.16, -0.5, 1.01], "O65": [0.85, 6.93, 3.27], "O66": [4.82, 3.41, 0.33], "O67": [7.3, 9.07, 7.2], "O68": [8.18, 6.73, 5.61], "O69": [11.04, 1.25, 2.76], "O70": [9.22, 3.16, 2.77], "O71": [10.53, 2.89, 11.73], "O72": [5.28, 4.91, 4.62], "O73": [1.35, 10.97, 8.48], "O74": [6.67, 3.88, 2.0], "O75": [4.08, 6.75, 11.0], "O76": [11.21, 8.07, 8.29], "O77": [10.62, 8.46, 5.73], "O78": [5.19, 7.18, 8.74], "O79": [3.65, 8.7, 6.68], "O80": [7.6, 7.63, 10.94], "O81": [2.58, 7.3, 8.74], "O82": [3.49, 1.66, 5.88], "O83": [9.09, 1.1, 10.24], "O84": [4.41, 2.93, 3.01], "O85": [7.55, 10.25, 10.46], "O86": [6.26, 4.59, 7.09], "O87": [11.2, 2.86, 4.73], "O88": [2.76, 9.1, 3.09], "O89": [10.27, 5.47, 3.82], "O90": [0.98, 7.61, 11.83], "Si91": [9.04, 5.86, 6.67], "Si92": [5.41, 2.85, 1.72], "Si93": [0.38, 3.47, 0.78], "Si94": [0.31, 11.45, 7.35], "Si95": [5.01, 0.74, 9.56], "Si96": [6.53, 7.95, 2.53], "Si97": [10.01, -0.03, 2.56], "Si98": [7.11, 10.66, 6.96], "Si99": [7.39, 3.51, 6.77], "Si100": [7.89, 0.19, 9.69], "Si101": [11.33, 7.54, 6.81], "Si102": [3.9, 6.44, 9.42], "Si103": [0.68, 2.85, 7.93], "Si104": [2.75, 7.46, 7.09], "Si105": [-0.1, 6.41, 11.7], "Si106": [10.93, 6.48, 2.76], "Si107": [3.11, 10.69, 3.06], "Si108": [4.08, 4.46, 3.64], "Si109": [2.93, 11.05, 11.85], "Si110": [10.71, 2.8, 3.18], "O111": [6.68, 5.57, 9.56]}}, "gap_in_hse06_ev": 6.17, "gap_in_r2scan_ev": 4.92, "levels": [{"charges": "+1/0", "above_valence_edge_in_hse06_ev": 1.47, "below_conduction_edge_in_hse06_ev": 4.7, "above_valence_edge_in_r2scan_ev": 0.69}, {"charges": "0/−1", "above_valence_edge_in_hse06_ev": 3.52, "below_conduction_edge_in_hse06_ev": 2.65, "above_valence_edge_in_r2scan_ev": 2.64}, {"charges": "−1/−2", "above_valence_edge_in_hse06_ev": 1.77, "below_conduction_edge_in_hse06_ev": 4.39, "above_valence_edge_in_r2scan_ev": 1.06}, {"charges": "0/−2", "above_valence_edge_in_hse06_ev": 2.64, "below_conduction_edge_in_hse06_ev": 3.52, "above_valence_edge_in_r2scan_ev": 1.85}], "vertical_levels": [{"from_charge": "+1", "to_charge": "0", "above_valence_edge_in_hse06_ev": 3.29, "below_conduction_edge_in_hse06_ev": 2.88}, {"from_charge": "0", "to_charge": "+1", "above_valence_edge_in_hse06_ev": -0.2, "below_conduction_edge_in_hse06_ev": 6.37, "notes_on_hse06": ["Here it lies within the valence band."]}, {"from_charge": "−1", "to_charge": "0", "above_valence_edge_in_hse06_ev": 0.33, "below_conduction_edge_in_hse06_ev": 5.84}, {"from_charge": "−1", "to_charge": "−2", "above_valence_edge_in_hse06_ev": 4.85, "below_conduction_edge_in_hse06_ev": 1.32}, {"from_charge": "−2", "to_charge": "−1", "above_valence_edge_in_hse06_ev": 0.22, "below_conduction_edge_in_hse06_ev": 5.94}], "u_by_charge_in_hse06_ev": {"0": 2.05, "−1": -1.74}, "states_in_hse06": [{"charge": "+1", "unpaired_electrons": 1, "carriers": "on or beside the defect", "lowest_of_the_charges_tried_at_fermi_levels": "below 1.47 eV", "formation_energy_in_hse06_ev": -1.21, "formation_energy_in_r2scan_ev": -0.59, "correction_included_in_hse06_ev": 0.15, "bonds_of_the_added_O": "O at 1.30, La at 2.58, La at 2.68 Å", "O_atoms_that_moved_over_1.2_angstrom_and_may_have_moved_the_defect": 1, "new_bonds_between_anions": ["O80–O111 at 1.30 Å"], "atoms_with_most_spin": [{"atom": "O80", "spin": 0.5, "from_the_added_atom_angstrom": 1.3, "bonds": "O at 1.30, La at 2.62, La at 2.69 Å"}, {"atom": "O111", "spin": 0.47}], "other_minima": [{"uncorrected_energy_over_this_in_hse06_ev": 0.11, "unpaired_electrons": 1}], "unpaired_electrons_tried_in_either_method": [1, 3], "starts": {"HSE06": 2, "r²SCAN": 23}, "largest_force_ev_per_angstrom": 0.01, "relaxed_positions_of_atoms_that_moved_over_0.15_angstrom": {"La4": [6.19, 5.55, 12.07], "La5": [9.07, 8.87, 8.89], "La11": [9.5, 9.14, 0.9], "La14": [5.31, 8.95, 10.44], "La19": [9.37, 4.31, 9.58], "La20": [11.44, 0.66, 10.71], "O21": [4.02, 5.42, 2.37], "O22": [8.77, 4.44, 6.31], "O25": [10.12, 10.2, 3.4], "O27": [1.11, 4.87, 11.86], "O28": [10.98, 5.85, 10.21], "O33": [5.68, 11.37, 6.5], "O34": [8.0, -0.16, 8.11], "O35": [0.32, 3.59, 2.41], "O36": [10.78, 2.91, 8.13], "O38": [7.68, 9.04, 2.3], "O40": [7.34, 6.43, 2.24], "O41": [8.71, 6.43, 8.18], "O43": [10.51, 9.69, 10.58], "O45": [10.57, 7.89, 2.54], "O53": [1.43, 2.15, 0.44], "O54": [10.9, 5.73, 1.13], "O60": [7.28, 2.64, 5.45], "O64": [10.2, -0.05, 1.0], "O65": [1.02, 6.81, 3.21], "O67": [7.22, 9.11, 7.05], "O69": [10.99, 1.14, 3.29], "O74": [6.74, 3.76, 2.05], "O80": [8.45, 7.43, 11.07], "O87": [11.24, 3.04, 4.83], "O90": [1.11, 7.51, 11.78], "Si105": [0.15, 6.22, 11.64], "Si106": [11.12, 6.36, 2.61], "O111": [7.33, 7.34, 10.42]}}, {"charge": "0", "unpaired_electrons": 0, "carriers": "on or beside the defect", "lowest_of_the_charges_tried_at_fermi_levels": "above 1.47 eV and below 2.64 eV", "formation_energy_in_hse06_ev": 0.26, "formation_energy_in_r2scan_ev": 0.11, "bonds_of_the_added_O": "O at 1.44, La at 2.44, La at 2.46, La at 2.49 Å", "O_atoms_that_moved_over_1.2_angstrom_and_may_have_moved_the_defect": 1, "new_bonds_between_anions": ["O80–O111 at 1.44 Å"], "other_minima": [{"uncorrected_energy_over_this_in_hse06_ev": 0.06, "unpaired_electrons": 0}], "unpaired_electrons_tried_in_either_method": [0, 2], "starts": {"HSE06": 3, "r²SCAN": 29}, "largest_force_ev_per_angstrom": 0.034, "relaxed_positions_of_atoms_that_moved_over_0.15_angstrom": {"La11": [9.39, 9.04, 0.9], "La14": [5.34, 8.97, 10.45], "La20": [11.41, 0.64, 10.73], "O25": [10.13, 10.23, 3.45], "O27": [1.03, 4.92, 11.83], "O28": [10.87, 5.93, 10.25], "O35": [0.31, 3.65, 2.39], "O40": [7.32, 6.49, 2.32], "O45": [10.42, 7.87, 2.69], "O54": [10.85, 5.8, 1.17], "O64": [10.15, -0.09, 0.98], "O69": [11.02, 1.16, 3.19], "O78": [5.08, 7.23, 8.64], "O80": [8.22, 7.55, 11.31], "O87": [11.28, 3.0, 4.81], "Si105": [0.08, 6.28, 11.66], "Si106": [11.05, 6.37, 2.68], "O111": [7.15, 7.34, 10.36]}}, {"charge": "−1", "unpaired_electrons": 1, "carriers": "on or beside the defect", "formation_energy_in_hse06_ev": 3.77, "formation_energy_in_r2scan_ev": 2.74, "correction_included_in_hse06_ev": 0.08, "bonds_of_the_added_O": "La at 2.31, La at 2.37, La at 2.40 Å", "O_atoms_that_moved_over_1.2_angstrom_and_may_have_moved_the_defect": 1, "atoms_with_most_spin": [{"atom": "O111", "spin": 0.58}, {"atom": "O80", "spin": 0.39, "from_the_added_atom_angstrom": 2.1, "bonds": "La at 2.23, La at 2.34, La at 2.59 Å"}], "other_minima": [{"uncorrected_energy_over_this_in_hse06_ev": 0.17, "unpaired_electrons": 1}], "unpaired_electrons_tried_in_either_method": [1], "starts": {"HSE06": 2, "r²SCAN": 24}, "largest_force_ev_per_angstrom": 0.013, "relaxed_positions_of_atoms_that_moved_over_0.15_angstrom": {"La4": [6.55, 5.78, 11.95], "La5": [8.87, 8.26, 9.33], "La11": [9.38, 9.05, 0.95], "La14": [5.34, 8.95, 10.42], "La20": [11.4, 0.62, 10.73], "O23": [4.47, 2.08, 8.76], "O25": [10.11, 10.22, 3.43], "O27": [1.01, 4.93, 11.85], "O28": [10.82, 5.92, 10.27], "O30": [4.6, 10.9, 9.02], "O35": [0.32, 3.59, 2.4], "O36": [10.81, 2.84, 8.08], "O40": [7.33, 6.53, 2.39], "O43": [10.49, 9.63, 10.68], "O45": [10.39, 7.84, 2.74], "O48": [3.22, 6.15, 6.39], "O54": [10.84, 5.76, 1.21], "O64": [10.16, 0.01, 1.02], "O69": [10.99, 1.15, 3.33], "O75": [3.97, 6.84, 10.92], "O78": [4.91, 7.24, 8.53], "O80": [8.38, 7.55, 11.51], "O81": [2.41, 7.33, 8.7], "O87": [11.31, 3.02, 4.84], "Si102": [3.75, 6.49, 9.36], "Si105": [0.03, 6.27, 11.69], "Si106": [11.03, 6.36, 2.71], "Si110": [10.78, 2.8, 3.33], "O111": [6.85, 7.24, 10.11]}}, {"charge": "−2", "unpaired_electrons": 0, "lowest_of_the_charges_tried_at_fermi_levels": "above 2.64 eV", "formation_energy_in_hse06_ev": 5.55, "formation_energy_in_r2scan_ev": 3.81, "correction_included_in_hse06_ev": 0.41, "bonds_of_the_added_O": "Si at 1.61, La at 2.35, La at 2.57 Å", "other_minima": [{"uncorrected_energy_over_this_in_hse06_ev": 0.14, "unpaired_electrons": 0}, {"uncorrected_energy_over_this_in_hse06_ev": 0.83, "unpaired_electrons": 0}], "unpaired_electrons_tried_in_either_method": [0], "starts": {"HSE06": 3, "r²SCAN": 16}, "largest_force_ev_per_angstrom": 0.023, "relaxed_positions_of_atoms_that_moved_over_0.15_angstrom": {"La4": [6.65, 5.73, 12.02], "La5": [8.91, 8.66, 9.04], "La8": [8.02, 4.85, 3.76], "La10": [5.55, 7.0, 6.06], "La14": [5.39, 8.8, 10.34], "La17": [8.43, 1.96, 0.79], "La19": [8.97, 4.41, 9.48], "O21": [3.64, 5.4, 2.4], "O26": [7.93, 2.71, 7.88], "O27": [0.94, 4.81, 11.8], "O28": [10.75, 5.83, 10.25], "O32": [3.95, 4.8, 9.04], "O33": [5.67, 11.37, 6.49], "O35": [0.41, 3.7, 2.46], "O36": [10.68, 3.0, 8.11], "O39": [1.16, 7.76, 6.27], "O40": [7.58, 6.72, 2.34], "O41": [8.63, 6.43, 8.08], "O44": [6.13, 8.12, 4.08], "O45": [10.47, 7.95, 2.67], "O48": [3.17, 6.18, 6.49], "O53": [1.69, 2.18, 0.57], "O54": [10.85, 5.88, 1.15], "O58": [8.27, 4.12, 11.54], "O60": [7.26, 2.65, 5.31], "O67": [7.26, 9.18, 7.09], "O69": [11.1, 1.18, 3.02], "O71": [10.73, 2.56, 11.95], "O72": [5.18, 5.08, 4.56], "O75": [4.68, 6.58, 10.87], "O78": [5.34, 7.16, 8.47], "O79": [3.68, 8.7, 6.33], "O80": [7.82, 7.72, 10.95], "O81": [2.43, 7.98, 8.57], "O85": [7.38, 10.25, 10.42], "O86": [6.16, 4.57, 6.93], "O90": [1.12, 7.39, 11.69], "Si91": [9.02, 6.01, 6.61], "Si93": [0.56, 3.27, 0.87], "Si102": [5.12, 5.85, 9.43], "Si103": [0.6, 2.94, 8.04], "Si104": [2.69, 7.63, 7.05], "Si105": [0.03, 6.19, 11.61], "Si106": [11.08, 6.45, 2.66], "O111": [6.53, 5.13, 9.75]}}]}